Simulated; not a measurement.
{"series": "Responses to fields and strains: HfO2 with n Ni on cation sites and n anion vacancies, in a cell of 32 formula units, stress-free", "what_changes": "the number n", "about": "These values are gathered from the members' own records, and the series may have further members that aren't given here. A pair of members is compared in the methods that have both. The methods disagree on it if two put it in opposite orders, each by more than any stated margin, and it's otherwise too close to tell if one is within that margin. Signs are counted likewise. A percentage is null where the mean size is within the margin. Agreement between methods doesn't show that they're right.", "quantities": [{"quantity": "the polar phase's mean static permittivity", "methods_and_checks": ["DFT, for one domain at 0 K, from structures that the learned potential PET-MAD proposed. Each functional has its own relaxations. Against measurements, the static permittivity of stress-free cells in r²SCAN+rVV10 had errors of −31 to +145% (8 values) in HfO2 and its alloys and −11 to +27% (6 values) in ZrO2 and its alloys."], "members": [{"member": "n = 0 (Hf32O64)", "r²SCAN+rVV10": 20.9, "r²SCAN": 21.6, "PBEsol": 22.3, "LDA": 21.1, "HSE06": 20.8}, {"member": "n = 1 (Hf31NiO63)", "r²SCAN+rVV10": 20.5, "r²SCAN": 21.2, "PBEsol": 21.9, "LDA": 20.7, "HSE06": 20.5}, {"member": "n = 2 (Hf30Ni2O62)", "note": "Its own record lists a doubt. In LDA the polar phase's gap is under 0.6 eV, where a functional's error in the gap can weigh heavily on the responses.", "r²SCAN+rVV10": 20.5, "r²SCAN": 21.1, "PBEsol": 21.8, "LDA": 20.8, "HSE06": 20.4}, {"member": "n = 3 (Hf29Ni3O61)", "note": "Its own record lists a doubt. In PBEsol the polar phase's gap is under 0.6 eV, where a functional's error in the gap can weigh heavily on the responses.", "r²SCAN+rVV10": 20.5, "r²SCAN": 21.0, "PBEsol": 21.8, "HSE06": 20.7}], "agreement": {"margin": 0.2, "all methods": {"on_each_member's_sign": {"agree": 4, "disagree": 0}, "on_each_pair's_order": {"agree": 2, "disagree": 0, "too_close_to_tell": 4}}, "r²SCAN against r²SCAN+rVV10": {"on_each_member's_sign": {"agree": 4, "disagree": 0}, "on_each_pair's_order": {"agree": 3, "disagree": 0, "too_close_to_tell": 3}, "mean_difference": 0.625, "mean_absolute_difference_as_percent_of_the_mean_size": 3.0, "mean_absolute_difference_in_changes_between_members_as_percent_of_their_mean_size": null}, "PBEsol against r²SCAN+rVV10": {"on_each_member's_sign": {"agree": 4, "disagree": 0}, "on_each_pair's_order": {"agree": 3, "disagree": 0, "too_close_to_tell": 3}, "mean_difference": 1.35, "mean_absolute_difference_as_percent_of_the_mean_size": 6.6, "mean_absolute_difference_in_changes_between_members_as_percent_of_their_mean_size": null}, "HSE06 against r²SCAN+rVV10": {"on_each_member's_sign": {"agree": 4, "disagree": 0}, "on_each_pair's_order": {"agree": 2, "disagree": 0, "too_close_to_tell": 4}, "mean_difference": 0.0, "mean_absolute_difference_as_percent_of_the_mean_size": 0.5, "mean_absolute_difference_in_changes_between_members_as_percent_of_their_mean_size": null}, "LDA against r²SCAN+rVV10": {"on_each_member's_sign": {"agree": 3, "disagree": 0}, "on_each_pair's_order": {"agree": 2, "disagree": 0, "too_close_to_tell": 1}, "mean_difference": 0.233, "mean_absolute_difference_as_percent_of_the_mean_size": 1.1, "mean_absolute_difference_in_changes_between_members_as_percent_of_their_mean_size": 25.0}}}, {"quantity": "the polar phase's e33, in C/m²", "methods_and_checks": ["DFT, for one domain at 0 K, from structures that the learned potential PET-MAD proposed. Each functional has its own relaxations. Signs are for an axis along the polarisation, as counted from the fluorite structure. This quantity wasn't checked against measurements in HfO2 or ZrO2."], "members": [{"member": "n = 0 (Hf32O64)", "r²SCAN+rVV10": -1.4, "r²SCAN": -1.27, "PBEsol": -1.34, "LDA": -1.47, "HSE06": -1.3}, {"member": "n = 1 (Hf31NiO63)", "r²SCAN+rVV10": -1.27, "r²SCAN": -1.16, "PBEsol": -1.19, "LDA": -1.31, "HSE06": -1.18}, {"member": "n = 2 (Hf30Ni2O62)", "note": "Its own record lists a doubt. In LDA the polar phase's gap is under 0.6 eV, where a functional's error in the gap can weigh heavily on the responses.", "r²SCAN": -0.79, "PBEsol": -0.86, "LDA": -0.97, "HSE06": -0.8}, {"member": "n = 3 (Hf29Ni3O61)", "note": "Its own record lists a doubt. In PBEsol the polar phase's gap is under 0.6 eV, where a functional's error in the gap can weigh heavily on the responses.", "r²SCAN": -0.85, "PBEsol": -0.87, "HSE06": -0.73}]}, {"quantity": "the polar phase's d33 with its plane clamped, in pm/V", "methods_and_checks": ["DFT, for one domain at 0 K, from structures that the learned potential PET-MAD proposed. Each functional has its own relaxations. Signs are for an axis along the polarisation, as counted from the fluorite structure. This quantity wasn't checked against measurements in HfO2 or ZrO2."], "members": [{"member": "n = 0 (Hf32O64)", "r²SCAN+rVV10": -3.42, "r²SCAN": -3.1, "PBEsol": -3.42, "LDA": -3.64, "HSE06": -3.11}, {"member": "n = 1 (Hf31NiO63)", "r²SCAN+rVV10": -3.18, "r²SCAN": -2.9, "PBEsol": -3.13, "LDA": -3.32, "HSE06": -2.91}, {"member": "n = 2 (Hf30Ni2O62)", "note": "Its own record lists a doubt. In LDA the polar phase's gap is under 0.6 eV, where a functional's error in the gap can weigh heavily on the responses.", "r²SCAN": -1.99, "PBEsol": -2.28, "LDA": -2.45, "HSE06": -1.98}, {"member": "n = 3 (Hf29Ni3O61)", "note": "Its own record lists a doubt. In PBEsol the polar phase's gap is under 0.6 eV, where a functional's error in the gap can weigh heavily on the responses.", "r²SCAN": -2.29, "PBEsol": -2.53, "HSE06": -1.96}]}, {"quantity": "the tetragonal phase's mean static permittivity", "methods_and_checks": ["DFT, for one domain at 0 K, from structures that the learned potential PET-MAD proposed. Each functional has its own relaxations. Against measurements, the static permittivity of stress-free cells in r²SCAN+rVV10 had errors of −31 to +145% (8 values) in HfO2 and its alloys and −11 to +27% (6 values) in ZrO2 and its alloys."], "members": [{"member": "n = 0 (Hf32O64)", "r²SCAN+rVV10": 79.6, "r²SCAN": 122.1, "PBEsol": 85.4, "LDA": 56.2, "HSE06": 81.3}, {"member": "n = 1 (Hf31NiO63)", "note": "In every method the tetragonal cell has distorted with the cell's own period, and only 48 to 63% of the Hf and Zr that could have eight bonds keep them. That can halve its permittivity. In r²SCAN+rVV10 the tetragonal cell would deform if it were wholly free, so its permittivity is only that of a held cell. The other methods weren't tested for that. The tetragonal phase's atoms moved further after its cell was relaxed, which leaves a stress of 0.6 GPa in r²SCAN+rVV10.", "PBEsol": 71.6, "LDA": 41.3}, {"member": "n = 2 (Hf30Ni2O62)", "note": "In every method the tetragonal cell has distorted with the cell's own period, and only 53% of the Hf and Zr that could have eight bonds keep them. That can halve its permittivity.", "r²SCAN+rVV10": 30.9, "r²SCAN": 46.3, "PBEsol": 35.4, "LDA": 28.2, "HSE06": 45.8}, {"member": "n = 3 (Hf29Ni3O61)", "note": "In every method the tetragonal cell has distorted with the cell's own period, and only 22% of the Hf and Zr that could have eight bonds keep them. That can halve its permittivity.", "r²SCAN+rVV10": 21.8, "r²SCAN": 22.4, "HSE06": 21.5}]}, {"quantity": "the monoclinic phase's mean static permittivity", "methods_and_checks": ["DFT, for one domain at 0 K, from structures that the learned potential PET-MAD proposed. Each functional has its own relaxations. Against measurements, the static permittivity of stress-free cells in r²SCAN+rVV10 had errors of −31 to +145% (8 values) in HfO2 and its alloys and −11 to +27% (6 values) in ZrO2 and its alloys."], "members": [{"member": "n = 0 (Hf32O64)", "r²SCAN+rVV10": 17.3, "r²SCAN": 17.6, "PBEsol": 18.2, "LDA": 17.5, "HSE06": 17.0}, {"member": "n = 1 (Hf31NiO63)", "note": "Its own record lists a doubt. In LDA the monoclinic phase's gap is under 0.6 eV, where a functional's error in the gap can weigh heavily on the responses.", "r²SCAN+rVV10": 17.3, "r²SCAN": 17.7, "PBEsol": 19.7, "LDA": 18.4, "HSE06": 17.1}, {"member": "n = 2 (Hf30Ni2O62)", "note": "Its own record lists a doubt. In LDA the monoclinic phase's gap is under 0.6 eV, where a functional's error in the gap can weigh heavily on the responses.", "r²SCAN+rVV10": 16.5, "r²SCAN": 16.9, "PBEsol": 17.6, "LDA": 17.0, "HSE06": 16.3}, {"member": "n = 3 (Hf29Ni3O61)", "note": "Its own record lists a doubt. In PBEsol the monoclinic phase's gap is under 0.6 eV, where a functional's error in the gap can weigh heavily on the responses. In the monoclinic phase the DFT code warned of lower_energy_magnetic_state.", "r²SCAN+rVV10": 16.4, "r²SCAN": 16.8, "PBEsol": 17.5, "HSE06": 16.2}], "agreement": {"margin": 0.2, "all methods": {"on_each_member's_sign": {"agree": 4, "disagree": 0}, "on_each_pair's_order": {"agree": 4, "disagree": 0, "too_close_to_tell": 2}}, "r²SCAN against r²SCAN+rVV10": {"on_each_member's_sign": {"agree": 4, "disagree": 0}, "on_each_pair's_order": {"agree": 4, "disagree": 0, "too_close_to_tell": 2}, "mean_difference": 0.375, "mean_absolute_difference_as_percent_of_the_mean_size": 2.2, "mean_absolute_difference_in_changes_between_members_as_percent_of_their_mean_size": 8.6}, "PBEsol against r²SCAN+rVV10": {"on_each_member's_sign": {"agree": 4, "disagree": 0}, "on_each_pair's_order": {"agree": 4, "disagree": 0, "too_close_to_tell": 2}, "mean_difference": 1.38, "mean_absolute_difference_as_percent_of_the_mean_size": 8.1, "mean_absolute_difference_in_changes_between_members_as_percent_of_their_mean_size": 128.6}, "HSE06 against r²SCAN+rVV10": {"on_each_member's_sign": {"agree": 4, "disagree": 0}, "on_each_pair's_order": {"agree": 4, "disagree": 0, "too_close_to_tell": 2}, "mean_difference": -0.225, "mean_absolute_difference_as_percent_of_the_mean_size": 1.3, "mean_absolute_difference_in_changes_between_members_as_percent_of_their_mean_size": 8.6}, "LDA against r²SCAN+rVV10": {"on_each_member's_sign": {"agree": 3, "disagree": 0}, "on_each_pair's_order": {"agree": 2, "disagree": 0, "too_close_to_tell": 1}, "mean_difference": 0.6, "mean_absolute_difference_as_percent_of_the_mean_size": 3.5, "mean_absolute_difference_in_changes_between_members_as_percent_of_their_mean_size": 112.5}}}]}